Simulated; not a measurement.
{"formula": "Cs2Hg6S7", "space_group": "P4_2nm", "property": "the gap and the moments in a hybrid functional", "method": {"name": "a hybrid functional, starting from the crystal as relaxed in r²SCAN+rVV10", "program": "dft", "settings": {"hybrid": "PBE0"}, "run_in": "PBE0", "as_run": ["The DFT code calculated the crystal as relaxed in r²SCAN+rVV10, with no atom moved, in PBE0, which has 25% exact exchange at every range, with the rest of exchange and correlation from PBE."], "in_general": "Bands and any moments are made self-consistent in the hybrid from the ground state's magnetic order, with atoms held and without spin–orbit coupling. The less a crystal screens, the more exact exchange it needs. In our tests against 125 nonmagnetic solids' measured gaps, HSE06 was mostly nearer where PBE0 gave under 5 eV, which averaged 0.5 too wide. PBE0 was nearer above. Beyond 6.5 eV both fell short. The DFT code gives the levels and the moments, and our own scripts find the band edges among them."}, "notes": ["The DFT code calculated the crystal as relaxed in r²SCAN+rVV10, with no atom moved, in PBE0, which has 25% exact exchange at every range, with the rest of exchange and correlation from PBE."], "structure": {"cell": {"a": 14.006, "c": 4.173}, "sites": [["Cs", "4c", 0.1694, 0.1694, 0], ["Hg", "4c", 0.4014, 0.4014, 0.1083], ["Hg", "8d", 0.0749, 0.652, 0.0085], ["S", "2a", 0, 0, 0.284], ["S", "4c", 0.3163, 0.3163, 0.5061], ["S", "8d", 0.0205, 0.3062, 0.5077]], "relaxed_in": "r²SCAN+rVV10", "starting_structure": "a measured one from the Crystallography Open Database"}, "values": {"band_gap_by_PBE0_in_eV": 2.16}, "notes_on_the_results": {"notes": ["Band gap (PBE0): 2.16 eV, direct, at Γ. r²SCAN+rVV10's own gap is 0.97 eV, and direct."]}, "run_times": {"this_calculation": ["PBE0 single point (30 atoms, 12 k-points): 41 s on 32 vCPUs (Intel Xeon).", "PBE0 single point with band energies (30 atoms, 12 k-points, bands at 1 k-point): 63 s on 32 vCPUs (Intel Xeon).", "Together these used 55 vCPU-minutes."]}}